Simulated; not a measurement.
{"material": "amorphous Al₂Zr₂O₇ on monolayer WSe₂", "family": "amorphous insulators on monolayer channels", "design": {"channel": "WSe2", "host": "Al", "guest": "Zr", "share": 0.5, "nitrogen": 0}, "what": "one periodic stack of amorphous Al₂Zr₂O₇ and monolayer WSe₂, with two interfaces", "formula": "Al24W12Zr24H8O88Se24", "method": "A stack is periodic, with one perfect trigonal prismatic sheet of 12 formula units between the two faces of a film of the insulator. The film was melted and quenched alone by the learned potential PET-MAD, with every mass set to 25 u, and four hydrogens on each face, which extra anions balance (two H₂O in an oxide). Restraints kept it within 21 Å, the anions apart, and each hydrogen on an anion near its face. That potential, with D3's dispersion, laid the sheet on the film and set the stack's height. Then r²SCAN+rVV10 relaxed its atoms for up to about eight steps at Γ, and r²SCAN at one other k-point lined up the sheet and the film's middle by the potentials at their atoms. The insulator's edges are medians over 6 cells of the glass alone, which PET-MAD quenched and r²SCAN relaxed. They are from PBE0 with 1/ε∞ of exact exchange, in one snapshot of PET-MAD's zero-point and 300 K vibrations. The sheet is cut from the 2H crystal, as r²SCAN+rVV10 relaxes that. Its edges are the free sheet's in HSE06, each moved as spin–orbit coupling moves r²SCAN's. The code is our DFT code, but for the crystal, the spin–orbit shifts and the glass's ε∞, which are VASP's.", "check_against_measurements": {"summary": "This method failed its check, against 20 barriers for holes by photoemission on MoS₂ and WS₂ of one or more layers. A change of insulator was 1.31 eV off (root mean square), where 0.5 was allowed and predicting no change gives 1.28. The values were 1.0 eV off, and the worst, one each of TiO₂ and ZnO, 2.5 eV. Three changes of channel on silica were 0.95 eV off, against 0.57. Six conduction edges by internal photoemission were from 0.4 eV too low to 1.4 eV too high. These figures are from before hydrogen was tethered to the anions in the melt. The channel's gap, which the barrier for electrons subtracts, is unchecked, as are the density, the permittivity and the bonds.", "properties": {}}, "caveats": ["The barriers rest on the dipoles of the film's faces, which the potential and the assumed amount of hydrogen set, and the standard errors leave that out. The potential feels no long-range field, and nothing keeps a film unpolarised. So a stack's barriers are for the film's middle, between faces whose own can differ by 2 eV. An insulator that is grown on a sheet may meet it quite differently, and its screening of the sheet's gap isn't included.", "A stack has a gap if r²SCAN gives it over 0.3 eV at its one k-point. The others are averaged in, and the mean is unsound if they are the majority.", "By our own rule, a cell is partly crystallised if its cations' strongest Bragg peak is over half a perfect crystal's. Glassy ones have 0.15 to 0.4 of it, and some lie between.", "The hybrid's gaps of these glasses can miss those of real films by about 2 eV either way. Silica's is 9.9 eV against a measured 8.9 (Afanas'ev and Stesmans, 2000).", "The quick quench leaves defects in some films, such as molecules of water, or silicon with under four anions."], "this_stack": {"electron_barrier_ev": 1.495, "hole_barrier_ev": 3.074, "r2scan_gap_at_one_k_point_ev": 2.28}, "mean_of_all_stacks": {"electron_barrier_ev": 1.216, "hole_barrier_ev": 3.355, "percent_with_a_gap": 100.0}, "partly_crystallised": false, "strongest_bragg_peak_of_the_cations": 0.285, "closest_pair_across_without_hydrogen": {"atoms": "Se–O", "angstrom": 3.04}, "hydrogens_on_no_anion": 0, "oxygens_with_two_or_more_hydrogens": 1, "quench_ps": 13.8, "structure_from_learned_potential": {"lattice_angstrom": [[11.424, 0.0, 0.0], [-5.712, 9.894, 0.0], [0.0, 0.0, 23.638]], "sites_fractional": [["W", 0.1403, 0.6665, 0.0621], ["Se", 0.8068, 0.3323, 0.9913], ["Se", 0.8083, 0.3332, 0.1324], ["W", 0.3079, 0.0007, 0.063], ["Se", 0.9742, 0.6668, 0.9917], ["Se", 0.974, 0.6661, 0.1326], ["W", 0.1417, 0.1667, 0.0624], ["Se", 0.8077, 0.833, 0.9924], ["Se", 0.8086, 0.8342, 0.1333], ["W", 0.308, 0.4997, 0.0624], ["Se", 0.9743, 0.1653, 0.9917], ["Se", 0.9751, 0.1677, 0.1324], ["W", 0.4754, 0.8334, 0.063], ["Se", 0.1422, 0.5007, 0.9917], ["Se", 0.1391, 0.4987, 0.1307], ["W", 0.4736, 0.3325, 0.0627], ["Se", 0.1415, 0.9998, 0.9921], ["Se", 0.141, 0.0004, 0.1331], ["W", 0.6415, 0.6672, 0.0634], ["Se", 0.3082, 0.3334, 0.9918], ["Se", 0.3073, 0.3335, 0.1331], ["W", 0.8077, 0.9998, 0.0626], ["Se", 0.476, 0.6666, 0.9932], ["Se", 0.4736, 0.6662, 0.1334], ["W", 0.641, 0.166, 0.0623], ["Se", 0.3083, 0.8345, 0.9933], ["Se", 0.3076, 0.8325, 0.1331], ["W", 0.8076, 0.4997, 0.0621], ["Se", 0.4743, 0.1665, 0.9924], ["Se", 0.4752, 0.1669, 0.1332], ["W", 0.9745, 0.8335, 0.0626], ["Se", 0.6402, 0.5006, 0.9928], ["Se", 0.6407, 0.4993, 0.1325], ["W", 0.9736, 0.3324, 0.0613], ["Se", 0.6409, 0.9991, 0.992], ["Se", 0.6415, 0.0002, 0.1332], ["O", 0.7741, 0.9092, 0.6535], ["O", 0.2084, 0.772, 0.8414], ["Al", 0.6943, 0.5194, 0.8137], ["Al", 0.8601, 0.4432, 0.7569], ["O", 0.2576, 0.3151, 0.7418], ["Al", 0.7192, 0.5765, 0.3185], ["O", 0.1041, 0.761, 0.4254], ["O", 0.371, 0.9273, 0.5399], ["O", 0.4012, 0.2637, 0.6311], ["O", 0.5551, 0.4341, 0.3305], ["Zr", 0.1366, 0.8579, 0.6499], ["Al", 0.1239, 0.6172, 0.7036], ["Zr", 0.1855, 0.1494, 0.6359], ["O", 0.4209, 0.1791, 0.5174], ["Al", 0.2296, 0.2005, 0.3586], ["Zr", 0.4439, 0.1222, 0.5922], ["O", 0.6919, 0.3147, 0.7712], ["O", 0.3692, 0.4257, 0.526], ["O", 0.1581, 0.4691, 0.8528], ["O", 0.0962, 0.0023, 0.4754], ["O", 0.7657, 0.5137, 0.2567], ["O", 0.9955, 0.5066, 0.4406], ["O", 0.8328, 0.5422, 0.3588], ["O", 0.3313, 0.5822, 0.5831], ["O", 0.5805, 0.9362, 0.3111], ["Al", 0.2, 0.4177, 0.5504], ["O", 0.2133, 0.5074, 0.4773], ["Zr", 0.1732, 0.8944, 0.5095], ["O", 0.9356, 0.8003, 0.6772], ["O", 0.0966, 0.2647, 0.5076], ["O", 0.8702, 0.4889, 0.5907], ["O", 0.4694, 0.5429, 0.686], ["Zr", 0.8759, 0.7855, 0.7588], ["Al", 0.7457, 0.689, 0.4682], ["Al", 0.9284, 0.6196, 0.4227], ["O", 0.6776, 0.7482, 0.7398], ["O", 0.7012, 0.0379, 0.7381], ["O", 0.5921, 0.2875, 0.422], ["Al", 0.4165, 0.4703, 0.3278], ["O", 0.8211, 0.586, 0.4847], ["O", 0.8188, 0.1744, 0.8492], ["O", 0.331, 0.9758, 0.4416], ["O", 0.7802, 0.0937, 0.5528], ["Zr", 0.8534, 0.827, 0.6011], ["O", 0.3074, 0.8586, 0.3087], ["Zr", 0.468, 0.3455, 0.4743], ["O", 0.4812, 0.6105, 0.2776], ["O", 0.6194, 0.7966, 0.4304], ["O", 0.3799, 0.8187, 0.7602], ["O", 0.7444, 0.3044, 0.5146], ["O", 0.158, 0.6758, 0.6327], ["O", 0.6252, 0.1702, 0.6252], ["O", 0.5254, 0.4201, 0.7884], ["Zr", 0.111, 0.1251, 0.7776], ["Al", 0.6115, 0.7265, 0.8091], ["O", 0.1541, 0.69, 0.5258], ["Al", 0.0052, 0.3183, 0.8352], ["O", 0.1905, 0.0243, 0.6991], ["Zr", 0.4297, 0.6211, 0.4626], ["Zr", 0.2779, 0.6402, 0.8177], ["O", 0.8722, 0.7682, 0.416], ["O", 0.4229, 0.7693, 0.883], ["Al", 0.5422, 0.2739, 0.3499], ["Al", 0.0442, 0.5694, 0.5773], ["O", 0.2259, 0.0169, 0.5884], ["Al", 0.8303, 0.4294, 0.3037], ["O", 0.7965, 0.9688, 0.3572], ["O", 0.6441, 0.8785, 0.8391], ["Zr", 0.7531, 0.1127, 0.3302], ["O", 0.2642, 0.3269, 0.3053], ["O", 0.7243, 0.4362, 0.8717], ["Al", 0.1663, 0.6366, 0.4547], ["O", 0.2344, 0.5244, 0.2448], ["Zr", 0.4681, 0.4653, 0.6046], ["Al", 0.8512, 0.0551, 0.6981], ["O", 0.729, 0.7282, 0.3167], ["Zr", 0.5981, 0.7804, 0.3426], ["O", 0.907, 0.1898, 0.2815], ["O", 0.5051, 0.8051, 0.6552], ["O", 0.0501, 0.9095, 0.7968], ["Al", 0.7642, 0.0275, 0.8072], ["O", 0.2785, 0.1155, 0.8147], ["O", 0.7711, 0.8076, 0.5221], ["Zr", 0.5046, 0.9552, 0.7091], ["O", 0.0122, 0.2607, 0.7667], ["O", 0.4306, 0.5909, 0.3794], ["Zr", 0.0912, 0.3675, 0.2923], ["O", 0.0712, 0.195, 0.855], ["O", 0.3438, 0.3112, 0.4115], ["O", 0.892, 0.0391, 0.4646], ["O", 0.5779, 0.5597, 0.4607], ["O", 0.9708, 0.4641, 0.7022], ["O", 0.0711, 0.1903, 0.3867], ["Zr", 0.7018, 0.9439, 0.4977], ["O", 0.5018, 0.8053, 0.5227], ["Al", 0.6043, 0.727, 0.6722], ["O", 0.597, 0.4292, 0.5562], ["O", 0.8854, 0.9921, 0.7712], ["Al", 0.757, 0.4598, 0.5365], ["Zr", 0.3701, 0.769, 0.5917], ["O", 0.6827, 0.2665, 0.3163], ["Al", 0.4309, 0.9097, 0.4711], ["O", 0.4281, 0.0617, 0.7484], ["Zr", 0.2514, 0.9416, 0.3658], ["O", 0.0402, 0.1286, 0.6925], ["O", 0.9777, 0.4529, 0.2781], ["O", 0.8324, 0.5833, 0.7647], ["O", 0.2118, 0.3378, 0.6221], ["Al", 0.6899, 0.2194, 0.4501], ["O", 0.9156, 0.4117, 0.8223], ["O", 0.3432, 0.7483, 0.4375], ["O", 0.1232, 0.7603, 0.7283], ["O", 0.8924, 0.2129, 0.6621], ["O", 0.6538, 0.659, 0.6151], ["Al", 0.4122, 0.467, 0.7529], ["O", 0.362, 0.9289, 0.646], ["Zr", 0.8172, 0.2583, 0.5936], ["Al", 0.0288, 0.0914, 0.5128], ["O", 0.1187, 0.0098, 0.3496], ["Zr", 0.9497, 0.9679, 0.3959], ["O", 0.0477, 0.4167, 0.5799], ["O", 0.008, 0.0365, 0.5836], ["O", 0.6, 0.0378, 0.4574], ["O", 0.0182, 0.7949, 0.5747], ["O", 0.3721, 0.1453, 0.3422], ["O", 0.826, 0.2305, 0.4069], ["Zr", 0.0376, 0.3307, 0.4325], ["O", 0.44, 0.6012, 0.802], ["Al", 0.742, 0.2819, 0.8427], ["O", 0.2128, 0.5455, 0.7331], ["Zr", 0.09, 0.346, 0.6936], ["O", 0.7284, 0.6807, 0.8337], ["O", 0.567, 0.1749, 0.8597], ["Zr", 0.2348, 0.9086, 0.7868], ["Zr", 0.4819, 0.2172, 0.7991], ["O", 0.1325, 0.4428, 0.3678], ["H", 0.4007, 0.8786, 0.303], ["H", 0.8258, 0.5711, 0.2274], ["H", 0.2063, 0.591, 0.2421], ["H", 0.3978, 0.5975, 0.2591], ["H", 0.3879, 0.8249, 0.8974], ["H", 0.1123, 0.1948, 0.8905], ["H", 0.5229, 0.8325, 0.8682], ["H", 0.7993, 0.5005, 0.8944]]}, "structure_after_r2scan": {"lattice_angstrom": [[11.424, 0.0, 0.0], [-5.712, 9.894, 0.0], [0.0, 0.0, 23.638]], "sites_fractional": [["W", 0.0841, 0.6223, 0.0603], ["Se", 0.75, 0.2886, 0.9902], ["Se", 0.7506, 0.29, 0.1318], ["W", 0.2502, 0.9563, 0.0613], ["Se", 0.9171, 0.6238, 0.9902], ["Se", 0.9177, 0.6236, 0.1303], ["W", 0.0836, 0.1228, 0.0612], ["Se", 0.7499, 0.7903, 0.9899], ["Se", 0.7503, 0.7897, 0.132], ["W", 0.2499, 0.4564, 0.0609], ["Se", 0.9169, 0.1221, 0.9903], ["Se", 0.9171, 0.1232, 0.1319], ["W", 0.4177, 0.7898, 0.0608], ["Se", 0.083, 0.4551, 0.9896], ["Se", 0.0821, 0.4553, 0.1307], ["W", 0.4167, 0.2891, 0.0614], ["Se", 0.0844, 0.9571, 0.9901], ["Se", 0.0834, 0.9563, 0.1319], ["W", 0.5841, 0.6233, 0.0609], ["Se", 0.2505, 0.2896, 0.9907], ["Se", 0.2499, 0.2904, 0.132], ["W", 0.7507, 0.9564, 0.0612], ["Se", 0.417, 0.6223, 0.9904], ["Se", 0.4175, 0.623, 0.1312], ["W", 0.5834, 0.1232, 0.0613], ["Se", 0.2509, 0.7902, 0.9904], ["Se", 0.2503, 0.7886, 0.1315], ["W", 0.7494, 0.4556, 0.0606], ["Se", 0.4166, 0.1226, 0.9904], ["Se", 0.4167, 0.1227, 0.1322], ["W", 0.9167, 0.7911, 0.0606], ["Se", 0.5821, 0.4557, 0.9904], ["Se", 0.5835, 0.4563, 0.1317], ["W", 0.9165, 0.289, 0.0607], ["Se", 0.585, 0.9579, 0.9909], ["Se", 0.5837, 0.9563, 0.132], ["O", 0.7899, 0.9198, 0.6542], ["O", 0.2225, 0.7841, 0.8409], ["Al", 0.7096, 0.5291, 0.8131], ["Al", 0.8762, 0.4543, 0.7577], ["O", 0.2711, 0.3277, 0.7423], ["Al", 0.7315, 0.587, 0.3185], ["O", 0.1185, 0.7702, 0.4229], ["O", 0.3899, 0.94, 0.5407], ["O", 0.414, 0.2739, 0.632], ["O", 0.5672, 0.4449, 0.3321], ["Zr", 0.1505, 0.8676, 0.6502], ["Al", 0.1386, 0.6273, 0.7029], ["Zr", 0.1991, 0.1598, 0.6366], ["O", 0.4324, 0.187, 0.5187], ["Al", 0.2431, 0.21, 0.3603], ["Zr", 0.4601, 0.1343, 0.594], ["O", 0.7072, 0.3291, 0.773], ["O", 0.3822, 0.4349, 0.5281], ["O", 0.1748, 0.4819, 0.8531], ["O", 0.113, 0.0145, 0.4758], ["O", 0.7753, 0.521, 0.2576], ["O", 0.0098, 0.5175, 0.4411], ["O", 0.845, 0.5527, 0.3589], ["O", 0.3439, 0.593, 0.5844], ["O", 0.5939, 0.9491, 0.3127], ["Al", 0.2142, 0.4283, 0.5508], ["O", 0.229, 0.5199, 0.4774], ["Zr", 0.1934, 0.9118, 0.5104], ["O", 0.9514, 0.8125, 0.6782], ["O", 0.1113, 0.2754, 0.5077], ["O", 0.8848, 0.5004, 0.591], ["O", 0.4834, 0.5552, 0.6865], ["Zr", 0.8898, 0.796, 0.7599], ["Al", 0.759, 0.6988, 0.4684], ["Al", 0.9421, 0.6315, 0.4222], ["O", 0.6916, 0.7594, 0.7404], ["O", 0.7187, 0.0508, 0.7392], ["O", 0.6054, 0.2974, 0.4231], ["Al", 0.4305, 0.4829, 0.3264], ["O", 0.8336, 0.5946, 0.4845], ["O", 0.8359, 0.1865, 0.8504], ["O", 0.3441, 0.9852, 0.4424], ["O", 0.7953, 0.1058, 0.5529], ["Zr", 0.8683, 0.8369, 0.6016], ["O", 0.3215, 0.8703, 0.3083], ["Zr", 0.4811, 0.3538, 0.4755], ["O", 0.4946, 0.6222, 0.2766], ["O", 0.6339, 0.8071, 0.4309], ["O", 0.3978, 0.8337, 0.7606], ["O", 0.7577, 0.3139, 0.5155], ["O", 0.1718, 0.686, 0.6321], ["O", 0.641, 0.1804, 0.6268], ["O", 0.5399, 0.4318, 0.7877], ["Zr", 0.1258, 0.136, 0.7795], ["Al", 0.6266, 0.7372, 0.8102], ["O", 0.1687, 0.7046, 0.5248], ["Al", 0.0213, 0.3301, 0.8364], ["O", 0.2079, 0.0354, 0.6989], ["Zr", 0.4447, 0.6322, 0.4627], ["Zr", 0.293, 0.653, 0.8183], ["O", 0.8866, 0.7785, 0.4167], ["O", 0.4367, 0.7874, 0.8831], ["Al", 0.5555, 0.2847, 0.3507], ["Al", 0.0586, 0.5825, 0.5759], ["O", 0.2409, 0.0272, 0.5887], ["Al", 0.8431, 0.4402, 0.3041], ["O", 0.8091, 0.98, 0.3574], ["O", 0.66, 0.8892, 0.84], ["Zr", 0.7679, 0.1251, 0.3302], ["O", 0.2788, 0.337, 0.307], ["O", 0.7333, 0.4432, 0.8714], ["Al", 0.1811, 0.6493, 0.4538], ["O", 0.2427, 0.5248, 0.2402], ["Zr", 0.4828, 0.4762, 0.6056], ["Al", 0.8672, 0.0658, 0.699], ["O", 0.7428, 0.7396, 0.3177], ["Zr", 0.6119, 0.7923, 0.3426], ["O", 0.9229, 0.1997, 0.2819], ["O", 0.5221, 0.8185, 0.6557], ["O", 0.0666, 0.9218, 0.7951], ["Al", 0.78, 0.0389, 0.8088], ["O", 0.2938, 0.1268, 0.8157], ["O", 0.7854, 0.8171, 0.5228], ["Zr", 0.5222, 0.9703, 0.7096], ["O", 0.025, 0.2696, 0.7679], ["O", 0.4465, 0.6013, 0.3794], ["Zr", 0.1045, 0.3773, 0.292], ["O", 0.0907, 0.2096, 0.8565], ["O", 0.3537, 0.3159, 0.415], ["O", 0.9057, 0.0466, 0.4655], ["O", 0.5904, 0.5696, 0.4627], ["O", 0.986, 0.473, 0.7026], ["O", 0.0834, 0.1985, 0.3878], ["Zr", 0.7164, 0.9539, 0.4983], ["O", 0.5167, 0.8147, 0.5234], ["Al", 0.6199, 0.7393, 0.6727], ["O", 0.6108, 0.4376, 0.5574], ["O", 0.9007, 0.0026, 0.7729], ["Al", 0.7708, 0.4697, 0.537], ["Zr", 0.3868, 0.7807, 0.5927], ["O", 0.6963, 0.2771, 0.3177], ["Al", 0.4461, 0.9213, 0.4713], ["O", 0.4452, 0.0767, 0.7484], ["Zr", 0.263, 0.9495, 0.366], ["O", 0.0555, 0.1383, 0.6942], ["O", 0.9914, 0.4629, 0.2804], ["O", 0.849, 0.5948, 0.7644], ["O", 0.2221, 0.3473, 0.623], ["Al", 0.7049, 0.2301, 0.4507], ["O", 0.9312, 0.4225, 0.8228], ["O", 0.3591, 0.7602, 0.4377], ["O", 0.1409, 0.7711, 0.7279], ["O", 0.9092, 0.2232, 0.6622], ["O", 0.6686, 0.6699, 0.6157], ["Al", 0.4266, 0.479, 0.7535], ["O", 0.3779, 0.9407, 0.6466], ["Zr", 0.8352, 0.2712, 0.5943], ["Al", 0.0438, 0.1023, 0.5128], ["O", 0.1322, 0.0195, 0.3505], ["Zr", 0.9624, 0.9784, 0.3955], ["O", 0.0608, 0.4289, 0.5773], ["O", 0.0231, 0.0476, 0.5838], ["O", 0.6151, 0.0485, 0.4576], ["O", 0.0324, 0.8054, 0.5757], ["O", 0.3857, 0.1554, 0.3438], ["O", 0.8407, 0.2411, 0.4075], ["Zr", 0.0533, 0.3446, 0.4328], ["O", 0.4549, 0.6127, 0.8029], ["Al", 0.7574, 0.2924, 0.8443], ["O", 0.2279, 0.558, 0.7339], ["Zr", 0.1059, 0.3566, 0.6958], ["O", 0.7442, 0.6909, 0.8334], ["O", 0.5812, 0.1789, 0.8594], ["Zr", 0.2515, 0.9218, 0.7864], ["Zr", 0.4976, 0.2292, 0.801], ["O", 0.1494, 0.4531, 0.3681], ["H", 0.4154, 0.8926, 0.3021], ["H", 0.8218, 0.567, 0.2234], ["H", 0.2163, 0.5916, 0.233], ["H", 0.4145, 0.61, 0.2558], ["H", 0.4026, 0.8466, 0.8934], ["H", 0.1451, 0.2226, 0.8897], ["H", 0.5369, 0.847, 0.8688], ["H", 0.783, 0.4991, 0.9032]]}, "definitions": "The barrier for holes is the channel's valence edge less the insulator's, and that for electrons is the insulator's conduction edge less the channel's. By our own rule, the glass's valence edge passes over one filled level for every 20 anions, which in oxides usually puts it 0.2 to 0.7 eV under the highest, and with nitrogen can put it further. Its conduction edge passes over up to as many empty levels that are spread over fewer than ten atoms.", "run_times": ["r²SCAN and HSE06 on the channel in our DFT code, 2 runs (3 to 12 atoms): 24 to 45 s each on 16 vCPUs (AMD EPYC, Intel Xeon).", "melt, quench and vibrations of the glass with PET-MAD, 6 runs (110 atoms): 1,083 to 4,447 s each on 4 vCPUs (AMD EPYC, Intel Xeon).", "r²SCAN relaxation of the glass in our DFT code, 6 runs (110 atoms): 102 to 348 s each on 16 vCPUs (AMD EPYC, Intel Xeon).", "levels of the glass in our DFT code, once with HSE06 and twice with dielectric-dependent PBE0, 6 runs (110 atoms): 188 to 1,112 s each on 16 vCPUs (AMD EPYC, Intel Xeon).", "melt and quench of the film with PET-MAD, 16 runs (144 atoms): 2,240 to 4,421 s each on 4 vCPUs (AMD EPYC).", "relaxation of the sheet on the film with PET-MAD and D3, 16 runs (180 atoms): 433 to 781 s each on 4 vCPUs (AMD EPYC).", "r²SCAN+rVV10 relaxation of the stack in our DFT code, 16 runs (180 atoms): 71 to 317 s each on 16 vCPUs (AMD EPYC, Intel Xeon)."]}